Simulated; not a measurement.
{"material": "amorphous Al₀.₇Ta₀.₃O₁.₅₄N₀.₁₇ on Si", "family": "amorphous insulators on silicon, germanium and other cubic channels", "design": {"channel": "Si", "host": "Al", "guest": "Ta", "share": 0.3, "nitrogen": 0.1}, "what": "one periodic stack of amorphous Al₀.₇Ta₀.₃O₁.₅₄N₀.₁₇ and Si(001), with two interfaces", "formula": "Al33Ta14N9O87Si88", "method": "A stack is periodic, with two abrupt interfaces on Si(001), and has no native oxide, interlayer, hydrogen or fixed charge. The insulator has just enough extra anions to take the electrons of the faces' cut bonds. The insulator was melted and quenched between the faces by the learned potential PET-MAD, with every mass set to 25 u, under restraints that keep the channel whole, its back bonds free of anions, the anions apart and the film unpolarised. Then r²SCAN relaxed it for up to about eight steps at one k-point, with the channel's inner planes held, and lined up the two sides by the potentials at their atoms. The insulator's edges are medians over 6 cells of the glass alone, which PET-MAD quenched and r²SCAN relaxed. They are from PBE0 with 1/ε∞ of exact exchange, in one snapshot of PET-MAD's zero-point and 300 K vibrations. The channel's edges are HSE06's at r²SCAN's lattice, with the valence edge raised as spin–orbit coupling raises r²SCAN's. The code is our DFT code, but for the channel's lattice and spin–orbit shift and the glass's ε∞, which are VASP's.", "check_against_measurements": {"summary": "This method failed its check, against internal photoemission from one group on 12 channels and photoemission from seven groups on silicon. Between channels, a change in the insulator's conduction edge over the channel's valence edge was 0.68 eV off (root mean square), where 0.5 was allowed and predicting no change gives 0.70. A change of insulator was 0.69 eV off for electrons, against 0.64, and 0.87 for holes, against 0.92. Without silica, both were about twice as far off as predicting no change. Against internal photoemission, the conduction edges of insulators other than silica lay 0.5 eV too low on silicon, on average, and 0.5 eV too high on germanium. Barriers for holes were 0.7 eV too high on average, and Al₂O₃'s and HfO₂'s on silicon 0.9 to 2.3 eV too high. Nine of the alloy channels weren't compared, SiGe among them. The channel's gap, which the barrier for electrons subtracts, is unchecked, as are the density, the permittivity and the bonds.", "properties": {}}, "caveats": ["The potential feels no long-range field, and it sets where the ions near the interface end up, and so the interface's dipole. Melting eight pairs again in r²SCAN moved their mean barriers by up to 0.7 eV, and the standard errors leave that out.", "A stack has a gap if r²SCAN gives it over 0.3 eV at its one k-point. The others are averaged in, and the mean is unsound if they are the majority.", "By our own rule, a cell is partly crystallised if its cations' strongest Bragg peak is over half a perfect crystal's. Glassy ones have 0.15 to 0.4 of it, and some lie between.", "The hybrid's gaps of these glasses can miss those of real films by about 2 eV either way. Silica's is 9.9 eV against a measured 8.9 (Afanas'ev and Stesmans, 2000)."], "why_null": "On silicon, melts by this potential put the conduction edges of Al₂O₃, AlN and ZrO₂ 0.9 to 1.7 eV below those from internal photoemission, so such melts' barriers are left null where the cations are mostly Al or mostly Zr.", "against_photoemission": "This very pair wasn't compared. In the check's Al₂O₃ on Si, the insulator's conduction edge over the channel's valence edge is 1.37 eV below the median of 4 series of measurements (whose values span 0.6 eV), and the barrier for holes is 1.87 eV above the median of 6 series of measurements (whose values span 1.0 eV). Nitrogen moves the valence edge, and this design may miss by another amount.", "this_stack": {"electron_barrier_ev": null, "hole_barrier_ev": null, "r2scan_gap_at_one_k_point_ev": 0.05}, "mean_of_all_stacks": {"electron_barrier_ev": null, "hole_barrier_ev": null, "percent_with_a_gap": 60.0}, "partly_crystallised": false, "strongest_bragg_peak_of_the_cations": 0.173, "mean_atom_of_the_channel_faces": {"bonds_to_insulator_anions": 2.0, "bonds_to_insulator_cations": 0.0, "bonds_along_the_face": 0.0, "share_with_under_four_bonds": 0.0}, "largest_force_left_ev_angstrom": 0.387, "quench_ps": 13.8, "structure_from_learned_potential": {"lattice_angstrom": [[10.88, 0.0, 0.0], [0.0, 10.88, 0.0], [0.0, 0.0, 31.42]], "sites_fractional": [["Si", 0.9989, 0.9779, 0.4369], ["Si", 0.2671, 0.2926, 0.4365], ["Si", 0.9842, 0.4868, 0.4352], ["Si", 0.2683, 0.7752, 0.4294], ["Si", 0.4733, 0.9821, 0.4333], ["Si", 0.7909, 0.2642, 0.4425], ["Si", 0.4934, 0.4797, 0.4344], ["Si", 0.7834, 0.7759, 0.4346], ["Si", 0.1259, 0.3847, 0.3899], ["Si", 0.3685, 0.1335, 0.3935], ["Si", 0.128, 0.8791, 0.3868], ["Si", 0.3825, 0.6248, 0.3914], ["Si", 0.6363, 0.3654, 0.3944], ["Si", 0.8877, 0.1253, 0.3945], ["Si", 0.6317, 0.8815, 0.393], ["Si", 0.8786, 0.6281, 0.3903], ["Si", 0.0041, 0.2511, 0.3479], ["Si", 0.2524, 0.0076, 0.3463], ["Si", 0.0023, 0.7498, 0.3459], ["Si", 0.2534, 0.5058, 0.3467], ["Si", 0.5033, 0.2497, 0.3489], ["Si", 0.7547, 0.0068, 0.3488], ["Si", 0.506, 0.7533, 0.3481], ["Si", 0.75, 0.4996, 0.3484], ["Si", 0.125, 0.125, 0.303], ["Si", 0.375, 0.375, 0.303], ["Si", 0.125, 0.625, 0.303], ["Si", 0.375, 0.875, 0.303], ["Si", 0.625, 0.125, 0.303], ["Si", 0.875, 0.375, 0.303], ["Si", 0.625, 0.625, 0.303], ["Si", 0.875, 0.875, 0.303], ["Si", 0.0, 0.0, 0.2597], ["Si", 0.25, 0.25, 0.2597], ["Si", 0.0, 0.5, 0.2597], ["Si", 0.25, 0.75, 0.2597], ["Si", 0.5, 0.0, 0.2597], ["Si", 0.75, 0.25, 0.2597], ["Si", 0.5, 0.5, 0.2597], ["Si", 0.75, 0.75, 0.2597], ["Si", 0.125, 0.375, 0.2164], ["Si", 0.375, 0.125, 0.2164], ["Si", 0.125, 0.875, 0.2164], ["Si", 0.375, 0.625, 0.2164], ["Si", 0.625, 0.375, 0.2164], ["Si", 0.875, 0.125, 0.2164], ["Si", 0.625, 0.875, 0.2164], ["Si", 0.875, 0.625, 0.2164], ["Si", 0.0, 0.25, 0.1731], ["Si", 0.25, 0.0, 0.1731], ["Si", 0.0, 0.75, 0.1731], ["Si", 0.25, 0.5, 0.1731], ["Si", 0.5, 0.25, 0.1731], ["Si", 0.75, 0.0, 0.1731], ["Si", 0.5, 0.75, 0.1731], ["Si", 0.75, 0.5, 0.1731], ["Si", 0.125, 0.125, 0.1298], ["Si", 0.375, 0.375, 0.1298], ["Si", 0.125, 0.625, 0.1298], ["Si", 0.375, 0.875, 0.1298], ["Si", 0.625, 0.125, 0.1298], ["Si", 0.875, 0.375, 0.1298], ["Si", 0.625, 0.625, 0.1298], ["Si", 0.875, 0.875, 0.1298], ["Si", 0.9952, 0.004, 0.0851], ["Si", 0.2477, 0.2525, 0.0853], ["Si", 0.0053, 0.4928, 0.087], ["Si", 0.2463, 0.7498, 0.0865], ["Si", 0.5031, 0.9989, 0.0881], ["Si", 0.7444, 0.2579, 0.0852], ["Si", 0.4981, 0.5007, 0.0842], ["Si", 0.7497, 0.7508, 0.086], ["Si", 0.1258, 0.3742, 0.0386], ["Si", 0.3764, 0.1222, 0.0465], ["Si", 0.1181, 0.8735, 0.0432], ["Si", 0.3652, 0.6206, 0.042], ["Si", 0.617, 0.3771, 0.0373], ["Si", 0.8718, 0.1363, 0.0425], ["Si", 0.6292, 0.8819, 0.0428], ["Si", 0.8742, 0.615, 0.0469], ["Si", 0.9753, 0.2746, 0.9948], ["Si", 0.2671, 0.9824, 0.0043], ["Si", 0.0146, 0.7177, 0.0042], ["Si", 0.2289, 0.515, 0.9911], ["Si", 0.5055, 0.2223, 0.9978], ["Si", 0.7305, 0.0329, 0.9986], ["Si", 0.4712, 0.7775, 0.0069], ["Si", 0.7686, 0.4885, 0.9969], ["O", 0.5035, 0.0352, 0.4818], ["Al", 0.3579, 0.0189, 0.6619], ["Ta", 0.2326, 0.6077, 0.7056], ["Al", 0.9567, 0.2499, 0.7988], ["N", 0.0756, 0.0072, 0.6855], ["O", 0.5071, 0.258, 0.7488], ["O", 0.2675, 0.7728, 0.8979], ["O", 0.2206, 0.6448, 0.771], ["Al", 0.4329, 0.1416, 0.8452], ["Al", 0.1282, 0.1647, 0.6762], ["O", 0.8861, 0.3797, 0.4497], ["O", 0.9676, 0.5423, 0.6017], ["N", 0.7313, 0.2071, 0.701], ["O", 0.0137, 0.788, 0.6225], ["O", 0.9277, 0.743, 0.9639], ["Al", 0.9563, 0.511, 0.7557], ["O", 0.6258, 0.7505, 0.7535], ["O", 0.1056, 0.9267, 0.5727], ["N", 0.2676, 0.4747, 0.9397], ["O", 0.782, 0.0724, 0.635], ["O", 0.2568, 0.3786, 0.5765], ["O", 0.4229, 0.2634, 0.9578], ["O", 0.0093, 0.3717, 0.5419], ["O", 0.2067, 0.3707, 0.7992], ["Ta", 0.4887, 0.0216, 0.5411], ["O", 0.188, 0.5681, 0.645], ["Al", 0.8851, 0.6419, 0.9227], ["N", 0.4731, 0.5569, 0.8893], ["O", 0.0813, 0.8185, 0.8294], ["Al", 0.2166, 0.7925, 0.7972], ["O", 0.4163, 0.4575, 0.7999], ["N", 0.2211, 0.2197, 0.7238], ["Al", 0.7202, 0.1784, 0.8547], ["O", 0.042, 0.5533, 0.7092], ["Ta", 0.6735, 0.0358, 0.6802], ["O", 0.7682, 0.7291, 0.8945], ["Al", 0.9419, 0.7638, 0.8039], ["N", 0.5293, 0.7195, 0.9616], ["O", 0.3791, 0.6782, 0.692], ["O", 0.8098, 0.9946, 0.9575], ["O", 0.5595, 0.8029, 0.8755], ["O", 0.8913, 0.0112, 0.5448], ["O", 0.7543, 0.0044, 0.8709], ["O", 0.7739, 0.4862, 0.5312], ["O", 0.7824, 0.8198, 0.5992], ["O", 0.8419, 0.1983, 0.8925], ["Al", 0.325, 0.3186, 0.9188], ["Ta", 0.8707, 0.4183, 0.5712], ["O", 0.2785, 0.8952, 0.6304], ["O", 0.0714, 0.0201, 0.48], ["O", 0.7416, 0.5623, 0.9498], ["Al", 0.7129, 0.8514, 0.8607], ["O", 0.5183, 0.0286, 0.6556], ["O", 0.2139, 0.2121, 0.8898], ["O", 0.6476, 0.057, 0.553], ["O", 0.8117, 0.5732, 0.7465], ["Al", 0.084, 0.6779, 0.5037], ["O", 0.4649, 0.8661, 0.5719], ["Al", 0.2654, 0.5197, 0.8054], ["O", 0.2964, 0.458, 0.7239], ["O", 0.1605, 0.9016, 0.7614], ["O", 0.0161, 0.6935, 0.8909], ["O", 0.0211, 0.3132, 0.8486], ["Al", 0.8713, 0.0428, 0.9099], ["Ta", 0.2303, 0.0704, 0.7576], ["O", 0.172, 0.696, 0.5518], ["Ta", 0.2727, 0.8218, 0.5706], ["Al", 0.0468, 0.8835, 0.7227], ["Al", 0.1219, 0.8894, 0.6474], ["Al", 0.3045, 0.5167, 0.6065], ["Al", 0.9492, 0.3196, 0.901], ["O", 0.8891, 0.8782, 0.4485], ["O", 0.8416, 0.6546, 0.6674], ["O", 0.8005, 0.1988, 0.8027], ["Al", 0.7339, 0.7573, 0.6476], ["O", 0.6158, 0.6579, 0.5528], ["O", 0.8246, 0.2419, 0.5792], ["O", 0.7341, 0.7085, 0.476], ["O", 0.98, 0.5993, 0.8067], ["O", 0.4082, 0.0171, 0.877], ["O", 0.9516, 0.7503, 0.526], ["Al", 0.4017, 0.8615, 0.8692], ["O", 0.9375, 0.4863, 0.8987], ["O", 0.3651, 0.6676, 0.5896], ["O", 0.1926, 0.7459, 0.472], ["N", 0.0219, 0.2307, 0.9456], ["O", 0.1662, 0.1697, 0.5567], ["O", 0.1252, 0.626, 0.987], ["Al", 0.4965, 0.5804, 0.6689], ["Al", 0.5225, 0.7155, 0.5882], ["Al", 0.1046, 0.829, 0.8865], ["O", 0.2947, 0.954, 0.53], ["O", 0.3405, 0.0049, 0.7169], ["O", 0.3833, 0.3828, 0.4463], ["Al", 0.1446, 0.031, 0.5285], ["O", 0.797, 0.4027, 0.632], ["O", 0.0015, 0.2496, 0.6575], ["Ta", 0.3412, 0.3129, 0.7566], ["O", 0.6591, 0.3339, 0.8683], ["O", 0.9194, 0.828, 0.7507], ["O", 0.641, 0.5276, 0.8143], ["O", 0.8702, 0.383, 0.9831], ["Al", 0.6679, 0.5956, 0.5074], ["O", 0.7673, 0.2021, 0.4889], ["O", 0.0353, 0.9826, 0.902], ["O", 0.5849, 0.6959, 0.6409], ["O", 0.7891, 0.8174, 0.8122], ["O", 0.5539, 0.5251, 0.4778], ["O", 0.3541, 0.8192, 0.819], ["O", 0.5683, 0.5138, 0.7129], ["O", 0.0431, 0.5441, 0.4782], ["N", 0.6668, 0.0103, 0.7478], ["Ta", 0.53, 0.4323, 0.8504], ["Ta", 0.0007, 0.6269, 0.6515], ["Ta", 0.6042, 0.6601, 0.9162], ["O", 0.7391, 0.8706, 0.6888], ["Al", 0.1545, 0.3193, 0.5324], ["O", 0.0791, 0.139, 0.7975], ["Al", 0.2874, 0.2187, 0.5912], ["O", 0.2041, 0.2768, 0.4827], ["O", 0.4184, 0.152, 0.5698], ["O", 0.6175, 0.1269, 0.9845], ["Al", 0.7485, 0.8578, 0.7523], ["Ta", 0.663, 0.1753, 0.7607], ["O", 0.3698, 0.8794, 0.9916], ["N", 0.3199, 0.1604, 0.8009], ["O", 0.2175, 0.0442, 0.9616], ["O", 0.3772, 0.8712, 0.4438], ["Al", 0.7852, 0.1318, 0.5383], ["Al", 0.2999, 0.6023, 0.9017], ["O", 0.2654, 0.1502, 0.6418], ["Ta", 0.9248, 0.8597, 0.5687], ["Ta", 0.6498, 0.5851, 0.7579], ["Al", 0.172, 0.239, 0.8334], ["O", 0.4161, 0.2994, 0.8695], ["O", 0.4291, 0.474, 0.6363], ["O", 0.2042, 0.5573, 0.8559], ["O", 0.5835, 0.1503, 0.8227], ["Al", 0.0366, 0.5567, 0.8596], ["O", 0.1176, 0.7641, 0.6902], ["Al", 0.1263, 0.1136, 0.9251], ["Ta", 0.8329, 0.2421, 0.6481], ["O", 0.9552, 0.358, 0.7606]]}, "structure_after_r2scan": {"lattice_angstrom": [[10.88, 0.0, 0.0], [0.0, 10.88, 0.0], [0.0, 0.0, 31.42]], "sites_fractional": [["Si", 0.9964, 0.9745, 0.4347], ["Si", 0.2656, 0.2904, 0.4357], ["Si", 0.9815, 0.4832, 0.4342], ["Si", 0.2645, 0.7722, 0.4274], ["Si", 0.4687, 0.9791, 0.4327], ["Si", 0.7874, 0.2613, 0.4409], ["Si", 0.4923, 0.4761, 0.4328], ["Si", 0.781, 0.7729, 0.4336], ["Si", 0.1245, 0.3825, 0.3895], ["Si", 0.3666, 0.1316, 0.3934], ["Si", 0.1265, 0.8776, 0.3851], ["Si", 0.3814, 0.6226, 0.391], ["Si", 0.6347, 0.3624, 0.3934], ["Si", 0.8858, 0.1234, 0.3938], ["Si", 0.6292, 0.8806, 0.3932], ["Si", 0.8768, 0.626, 0.3899], ["Si", 0.0027, 0.2499, 0.3474], ["Si", 0.2518, 0.0067, 0.3457], ["Si", 0.0002, 0.7477, 0.3453], ["Si", 0.2524, 0.5043, 0.3464], ["Si", 0.5015, 0.2478, 0.3484], ["Si", 0.7529, 0.0049, 0.3485], ["Si", 0.5044, 0.7524, 0.348], ["Si", 0.749, 0.4976, 0.3479], ["Si", 0.125, 0.125, 0.303], ["Si", 0.375, 0.375, 0.303], ["Si", 0.125, 0.625, 0.303], ["Si", 0.375, 0.875, 0.303], ["Si", 0.625, 0.125, 0.303], ["Si", 0.875, 0.375, 0.303], ["Si", 0.625, 0.625, 0.303], ["Si", 0.875, 0.875, 0.303], ["Si", 0.0, 0.0, 0.2597], ["Si", 0.25, 0.25, 0.2597], ["Si", 0.0, 0.5, 0.2597], ["Si", 0.25, 0.75, 0.2597], ["Si", 0.5, 0.0, 0.2597], ["Si", 0.75, 0.25, 0.2597], ["Si", 0.5, 0.5, 0.2597], ["Si", 0.75, 0.75, 0.2597], ["Si", 0.125, 0.375, 0.2164], ["Si", 0.375, 0.125, 0.2164], ["Si", 0.125, 0.875, 0.2164], ["Si", 0.375, 0.625, 0.2164], ["Si", 0.625, 0.375, 0.2164], ["Si", 0.875, 0.125, 0.2164], ["Si", 0.625, 0.875, 0.2164], ["Si", 0.875, 0.625, 0.2164], ["Si", 0.0, 0.25, 0.1731], ["Si", 0.25, 0.0, 0.1731], ["Si", 0.0, 0.75, 0.1731], ["Si", 0.25, 0.5, 0.1731], ["Si", 0.5, 0.25, 0.1731], ["Si", 0.75, 0.0, 0.1731], ["Si", 0.5, 0.75, 0.1731], ["Si", 0.75, 0.5, 0.1731], ["Si", 0.125, 0.125, 0.1298], ["Si", 0.375, 0.375, 0.1298], ["Si", 0.125, 0.625, 0.1298], ["Si", 0.375, 0.875, 0.1298], ["Si", 0.625, 0.125, 0.1298], ["Si", 0.875, 0.375, 0.1298], ["Si", 0.625, 0.625, 0.1298], ["Si", 0.875, 0.875, 0.1298], ["Si", 0.9964, 0.0015, 0.0851], ["Si", 0.2481, 0.2508, 0.0856], ["Si", 0.0034, 0.4966, 0.0856], ["Si", 0.2449, 0.7485, 0.0865], ["Si", 0.5028, 0.9984, 0.0881], ["Si", 0.7443, 0.2566, 0.0855], ["Si", 0.499, 0.4996, 0.085], ["Si", 0.7511, 0.7499, 0.0852], ["Si", 0.1227, 0.3692, 0.0391], ["Si", 0.3751, 0.1203, 0.0461], ["Si", 0.1187, 0.8727, 0.0415], ["Si", 0.3633, 0.6155, 0.0433], ["Si", 0.6151, 0.3746, 0.0374], ["Si", 0.8686, 0.1305, 0.0433], ["Si", 0.6261, 0.8777, 0.0425], ["Si", 0.8762, 0.621, 0.042], ["Si", 0.9714, 0.267, 0.9968], ["Si", 0.2698, 0.9797, 0.0034], ["Si", 0.0252, 0.7187, 0.9986], ["Si", 0.2308, 0.5053, 0.9931], ["Si", 0.5055, 0.2181, 0.9978], ["Si", 0.7265, 0.0288, 0.9998], ["Si", 0.4665, 0.7725, 0.0085], ["Si", 0.7687, 0.4817, 0.9978], ["O", 0.4953, 0.0316, 0.4819], ["Al", 0.3495, 0.0132, 0.663], ["Ta", 0.2259, 0.5992, 0.708], ["Al", 0.9474, 0.2504, 0.8011], ["N", 0.0651, 0.997, 0.6913], ["O", 0.4992, 0.2455, 0.7489], ["O", 0.2466, 0.756, 0.9017], ["O", 0.2146, 0.6367, 0.7724], ["Al", 0.4224, 0.1323, 0.846], ["Al", 0.1154, 0.1549, 0.6784], ["O", 0.8812, 0.3777, 0.4483], ["O", 0.9637, 0.5314, 0.6021], ["N", 0.722, 0.1968, 0.7025], ["O", 0.0189, 0.7814, 0.6225], ["O", 0.9736, 0.7428, 0.9493], ["Al", 0.9474, 0.4984, 0.7536], ["O", 0.6281, 0.7396, 0.7575], ["O", 0.0996, 0.9204, 0.5687], ["N", 0.2635, 0.4609, 0.9413], ["O", 0.7667, 0.0659, 0.6355], ["O", 0.247, 0.3728, 0.5772], ["O", 0.4244, 0.2538, 0.9565], ["O", 0.0003, 0.3622, 0.5412], ["O", 0.1998, 0.365, 0.799], ["Ta", 0.4806, 0.0168, 0.5411], ["O", 0.1826, 0.5627, 0.6456], ["Al", 0.8748, 0.6343, 0.9202], ["N", 0.4635, 0.5481, 0.8883], ["O", 0.0814, 0.8169, 0.8336], ["Al", 0.2097, 0.7832, 0.8014], ["O", 0.4097, 0.4508, 0.8007], ["N", 0.2078, 0.2122, 0.7244], ["Al", 0.7111, 0.1726, 0.8571], ["O", 0.0359, 0.539, 0.7077], ["Ta", 0.6666, 0.0222, 0.6825], ["O", 0.7522, 0.7336, 0.902], ["Al", 0.9363, 0.744, 0.8172], ["N", 0.5142, 0.6976, 0.9641], ["O", 0.3697, 0.6705, 0.6917], ["O", 0.8044, 0.9858, 0.9585], ["O", 0.5446, 0.797, 0.8807], ["O", 0.8813, 0.003, 0.5439], ["O", 0.7387, 0.0043, 0.8742], ["O", 0.7667, 0.4868, 0.533], ["O", 0.7836, 0.8091, 0.5995], ["O", 0.8447, 0.193, 0.8902], ["Al", 0.3177, 0.3076, 0.9203], ["Ta", 0.8631, 0.4102, 0.5711], ["O", 0.2649, 0.8912, 0.6324], ["O", 0.0678, 0.0185, 0.4779], ["O", 0.7401, 0.5572, 0.9506], ["Al", 0.6968, 0.8496, 0.867], ["O", 0.5101, 0.0201, 0.6582], ["O", 0.2002, 0.2062, 0.8897], ["O", 0.6396, 0.054, 0.552], ["O", 0.7999, 0.5502, 0.7428], ["Al", 0.0798, 0.6736, 0.5018], ["O", 0.455, 0.8636, 0.5739], ["Al", 0.2593, 0.5131, 0.8076], ["O", 0.2901, 0.4489, 0.7236], ["O", 0.1579, 0.8924, 0.7645], ["O", 0.9674, 0.6822, 0.874], ["O", 0.0117, 0.3351, 0.8489], ["Al", 0.8653, 0.0397, 0.9116], ["Ta", 0.2211, 0.0632, 0.7581], ["O", 0.1727, 0.6922, 0.5487], ["Ta", 0.2637, 0.8187, 0.5715], ["Al", 0.0348, 0.8716, 0.7294], ["Al", 0.1156, 0.8767, 0.6548], ["Al", 0.2972, 0.5111, 0.6072], ["Al", 0.9434, 0.3148, 0.9057], ["O", 0.8881, 0.8743, 0.447], ["O", 0.8384, 0.647, 0.6665], ["O", 0.7912, 0.1975, 0.8047], ["Al", 0.7295, 0.7492, 0.6474], ["O", 0.5974, 0.6608, 0.5492], ["O", 0.8142, 0.2344, 0.5788], ["O", 0.7332, 0.7056, 0.4755], ["O", 0.9734, 0.5799, 0.8034], ["O", 0.3904, 0.0049, 0.8754], ["O", 0.948, 0.7435, 0.5258], ["Al", 0.3848, 0.8477, 0.8731], ["O", 0.9343, 0.4801, 0.9035], ["O", 0.3559, 0.665, 0.5917], ["O", 0.1821, 0.7435, 0.4685], ["N", 0.0148, 0.2176, 0.9475], ["O", 0.16, 0.1635, 0.5553], ["O", 0.1342, 0.6212, 0.987], ["Al", 0.4887, 0.575, 0.6686], ["Al", 0.5129, 0.7118, 0.5883], ["Al", 0.0775, 0.8074, 0.8928], ["O", 0.2903, 0.9472, 0.5295], ["O", 0.3314, 0.9965, 0.7177], ["O", 0.3813, 0.381, 0.4454], ["Al", 0.1416, 0.0258, 0.526], ["O", 0.7885, 0.3942, 0.6317], ["O", 0.988, 0.2341, 0.6572], ["Ta", 0.333, 0.3031, 0.757], ["O", 0.6486, 0.3234, 0.8726], ["O", 0.9112, 0.8164, 0.7588], ["O", 0.6402, 0.502, 0.8137], ["O", 0.8666, 0.3742, 0.9822], ["Al", 0.6634, 0.5946, 0.5066], ["O", 0.7641, 0.1988, 0.4877], ["O", 0.0227, 0.9733, 0.9035], ["O", 0.5798, 0.6882, 0.6399], ["O", 0.7798, 0.8091, 0.82], ["O", 0.5565, 0.5186, 0.4759], ["O", 0.3499, 0.7924, 0.8232], ["O", 0.557, 0.5095, 0.7132], ["O", 0.0406, 0.5373, 0.4778], ["N", 0.6671, 0.0014, 0.7504], ["Ta", 0.5215, 0.4208, 0.8514], ["Ta", 0.9975, 0.6184, 0.6514], ["Ta", 0.593, 0.6487, 0.9187], ["O", 0.7323, 0.8607, 0.6884], ["Al", 0.1479, 0.314, 0.5317], ["O", 0.0672, 0.1394, 0.8018], ["Al", 0.2767, 0.2115, 0.5917], ["O", 0.2023, 0.275, 0.4823], ["O", 0.4089, 0.1457, 0.5706], ["O", 0.6176, 0.1241, 0.9833], ["Al", 0.7458, 0.8495, 0.7624], ["Ta", 0.6571, 0.1678, 0.7629], ["O", 0.372, 0.8765, 0.9896], ["N", 0.3101, 0.1534, 0.8016], ["O", 0.2204, 0.039, 0.9599], ["O", 0.3727, 0.8678, 0.4429], ["Al", 0.7779, 0.1263, 0.537], ["Al", 0.2879, 0.5884, 0.9032], ["O", 0.2526, 0.1408, 0.6423], ["Ta", 0.9228, 0.854, 0.5679], ["Ta", 0.6431, 0.5723, 0.7586], ["Al", 0.1679, 0.2349, 0.8338], ["O", 0.4039, 0.2899, 0.8696], ["O", 0.4245, 0.4684, 0.6354], ["O", 0.1895, 0.5446, 0.8574], ["O", 0.5742, 0.1448, 0.8239], ["Al", 0.0202, 0.5186, 0.8557], ["O", 0.1057, 0.7547, 0.6947], ["Al", 0.1183, 0.102, 0.9257], ["Ta", 0.8192, 0.2334, 0.6488], ["O", 0.9465, 0.3446, 0.7588]]}, "definitions": "The barrier for holes is the channel's valence edge less the insulator's, and that for electrons is the insulator's conduction edge less the channel's. By our own rule, the glass's valence edge passes over one filled level for every 20 anions, which in oxides usually puts it 0.2 to 0.7 eV under the highest, and with nitrogen can put it further. Its conduction edge passes over up to as many empty levels that are spread over fewer than ten atoms.", "run_times": ["r²SCAN and HSE06 on the channel's crystal in our DFT code (8 atoms): 26 s on 16 vCPUs (Intel Xeon).", "melt, quench and vibrations of the glass with PET-MAD, 6 runs (117 atoms): 2,170 to 2,951 s each on 4 vCPUs (AMD EPYC).", "r²SCAN relaxation of the glass in our DFT code, 6 runs (117 atoms): 241 to 539 s each on 16 vCPUs (AMD EPYC, Intel Xeon).", "levels of the glass in our DFT code, once with HSE06 and twice with dielectric-dependent PBE0, 6 runs (117 atoms): 189 to 455 s each on 16 vCPUs (AMD EPYC).", "melt and quench of the insulator on the channel with PET-MAD, 10 runs (231 atoms): 441 to 1,601 s each on 16 vCPUs (AMD EPYC, Intel Xeon).", "r²SCAN relaxation of the stack in our DFT code, 10 runs (231 atoms): 153 to 360 s each on 16 vCPUs (AMD EPYC, Intel Xeon)."]}